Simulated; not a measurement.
{"formula": "KNaBe2F6", "space_group": "C2/c", "property": "band gap under pressure", "method": {"name": "r²SCAN, from cells of slightly less and more volume with the shape and atoms relaxed, at 0 K", "program": "dft", "known_error": "In our tests of r²SCAN on nine mostly stiff crystals without moments, the gap's dE/d ln V was on average 1.0 eV from the measured one and its dE/dP 7 meV per GPa, though a soft crystal's error per GPa can be many times that."}, "notes": ["The remaining notes are on the crystal's structure and ground state.", "The gap of a halide in r²SCAN is typically 25 to 35% too narrow, by our tests."], "structure": {"cell": {"a": 9.879, "b": 9.852, "c": 5.098, "beta": 99.9}, "sites": [["K", "4e", 0, 0.1894, 0.25], ["Na", "4e", 0, 0.6024, 0.25], ["Be", "8f", 0.2177, 0.0842, 0.786], ["F", "8f", 0.1271, 0.419, 0.1632], ["F", "8f", 0.1494, 0.2206, 0.734], ["F", "8f", 0.1622, 0.0107, 0.0288]], "relaxed_in": "r²SCAN", "starting_structure": "a calculated one from the Alexandria database"}, "values": {"gap_slope_with_pressure_meV_per_GPa": 127, "gap_slope_with_log_volume_eV": -5.68, "least_direct_gap_slope_with_log_volume_eV": -5.52, "hydrostatic_bulk_modulus_GPa": 44.6}, "ground_state": {"method": "r²SCAN", "program": "dft", "energy_above_hull_meV_per_atom": 0, "band_gap_eV": 8.27, "magnetic_order": "none"}, "notes_on_the_results": {"notes": ["With 2% less and more volume (steps of 0.02 in ln V), and the shape and atoms relaxed, the pressure changes by +0.94 and −0.85 GPa, which is a bulk modulus of 44.6 GPa. Each 1% of volume changes a by 0.35%, b by 0.38% and c by 0.29%, and the angles too.", "The r²SCAN gap changes by +116 meV when squeezed and by −112 meV when stretched, so dE/d ln V is −5.68 eV and dE/dP is 127.2 meV per GPa.", "The least direct gap changes by +112 meV when squeezed and by −109 meV when stretched, so its dE/d ln V is −5.52 eV and its dE/dP is 123.6 meV per GPa."]}, "run_times": {"this_property": ["r²SCAN relaxation in a fixed cell, 7 runs (20 atoms, 196 k-points): from 13 s (1 step) to 88 s (3 steps) on 16 vCPUs (Intel Xeon), summing to 3.9 min.", "r²SCAN single point with band energies, 3 runs (20 atoms, 40 k-points): from 7 s (bands at 60 k-points) to 9 s (bands at 61 k-points) on 16 vCPUs (Intel Xeon), summing to 24 s.", "Together these used 68 vCPU-minutes."]}}